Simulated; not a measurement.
{"formula": "ScCr2Al4", "space_group": "I4/mmm", "property": "orbital make-up of the electronic states", "method": {"name": "r²SCAN, with Löwdin's projections of the states", "program": "our DFT code", "known_error": "In our tests on 61 crystals, our DFT code and VASP agreed within 0.05 eV on a centre and 1 point on a share nine times in ten, but another choice of orbitals often changes a share by 10 to 60% of itself, and typically moves a centre by 0.1 eV, or by 0.3 for an early metal's d and 0.7 for a metal's p."}, "notes": ["Our DFT code projects the states on free atoms' orbitals, made orthogonal by Löwdin's method, and our own script averages over energy, so counts and shares are approximate.", "A shell's centre is the mean energy of the middle 80% of its filled states, over all its element's atoms, and its marks are the means around their 10% and 90% points. Its count includes its share of the bonds, so a formally empty shell has one too.", "Energies are from the Fermi level, and states are counted down to −17 eV. A shell may have gaps between its marks, so its centre is a mean and needn't be a level. Weight in a distant band can pull a mark far out, and the centre too.", "Densities of states are of both spins, and are converged to about 5%, except beside narrow peaks and in dips. Those at the Fermi level are averaged over about 0.1 eV, so beside a steep edge they take in its tail.", "The rest of the states lies in shells that aren't named, such as most elements' outer s, or in no orbital, as between the atoms. Most metals' empty p shells aren't projected on, so their neighbours' counts and shares take in part of that weight.", "The d shell of Sc is wide enough to take in part of the neighbours' states, so its weight in the filled states and at the Fermi level can be too high.", "The remaining notes are on the crystal's structure and ground state.", "r²SCAN puts the magnetic metals Cr, Fe and Co too low in energy beside many of their compounds, so one that has been made can seem unstable, most of all where that element is among its competing phases.", "r²SCAN can give a metal moments that are too large, or that the real one lacks, and can choose the wrong order."], "structure": {"cell": {"a": 6.64, "c": 5.097}, "sites": [["Sc", "2a", 0, 0, 0], ["Cr", "4d", 0, 0.5, 0.25], ["Al", "8h", 0.3038, 0.3038, 0]], "relaxed_in": "r²SCAN", "starting_structure": "a calculated one from the Alexandria database"}, "values": {"filled_shells": {"Sc 3d": {"electrons_per_atom": 2.0, "centre_eV": -1.79, "lower_mark_eV": -5.5, "upper_mark_eV": -0.2}, "Cr 3d": {"electrons_per_atom": 5.1, "centre_eV": -2.53, "lower_mark_eV": -4.2, "upper_mark_eV": -1.0}, "Al 3p": {"electrons_per_atom": 2.4, "centre_eV": -3.56, "lower_mark_eV": -7.2, "upper_mark_eV": -1.0}}, "states_at_the_fermi_level_per_eV_per_atom": 0.41, "mean_states_per_eV_per_atom_in_ranges_from_the_fermi_level": {"−1.5 to 0 eV": 0.41, "−0.3 to 0 eV": 0.5, "0 to 0.3 eV": 0.43, "0 to 1.5 eV": 0.8}, "shares_at_the_fermi_level_percent": {"Sc 3d": 36, "Cr 3d": 29, "Al 3p": 25, "the rest": 10}, "states_at_the_fermi_level_per_eV_per_atom_of_its_element": {"Sc 3d": 1.05, "Cr 3d": 0.42, "Al 3p": 0.18}}, "ground_state": {"method": "r²SCAN", "program": "our DFT code", "energy_above_hull_meV_per_atom": 65, "magnetic_order": "ferrimagnetic"}, "notes_on_the_results": {"notes": ["Within 1.5 eV of the Fermi level the density of states, per eV and atom and averaged over about 0.1 eV, is highest (1.30) at +1.30 eV. Within 1.5 eV of the Fermi level it is lowest (0.27) at −1.10 eV."]}, "run_times": {"this_property": ["Our DFT code, r²SCAN single point with density of states, 2 runs (14 atoms, 1,300-point k-mesh for the density of states, spin-polarised): 45 s (252 k-points) and 69 s (704 k-points) on 16 vCPUs (AMD EPYC)."]}}